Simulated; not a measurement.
{"material": "amorphous SiO₂/largely crystalline HfO₂ with an oxide layer of 50% Mg and 50% W", "family": "dipole layers between amorphous silica and largely crystalline hafnia", "design": {"dopant": "Mg", "codopant": "W", "share": 50}, "added_cations_1e14_per_cm2": {"Mg": 3.63, "W": 3.63}, "method": "Learned potentials made this structure. NEP89 quenched the two films, and PET-MAD relaxed them, and then, with every mass set to 25 u, melted the middle of the stack at 5000 K, held it at 3200 K for 4.5 ps, cooled it to 1400 K in 9 ps and then to 100 K, and relaxed it. r²SCAN at 500 eV (PAW, Γ point, dipole correction) then relaxed it for up to 12 steps, towards 0.12 eV/Å. Atoms tagged 0 stayed where the potentials put them, and those tagged 2 moved as one body. The undoped stacks' and crystalline oxides' values were calculated beforehand in the DFT code, with the same PAW files. A threshold shift is the vacuum step of a blank, which is the same stack with a layer of HfO₂, less this stack's.", "check_against_measurements": "This method missed its check: for six elements, differences between mean shifts were 0.32 V off, where 0.25 was allowed and predicting no change gives 0.44. That supports a large change's direction, and not its size. The other quantities are unchecked. No measured shift was compared for W.", "limits": "There is no silicon channel, gate metal or fixed charge, and the layer was put at the interface by hand. The potentials have no explicit long-range electrostatics. PET-MAD's energies favour large dipoles more than r²SCAN's do, so it probably exaggerates differences between layers. The slab's free faces can set its gap. The melt's height is fixed by an assumed volume for each oxide, which the added thickness mostly repeats.", "note": "This is one small glass. Its step scatters from glass to glass by 0.6 to 1.2 V, depending on the layer, so only the mean of many is a prediction. A state's shares are as the DFT code divides it among the atoms, and another division would give other shares.", "zero_of_the_shifts": "The blank only adds HfO₂ to HfO₂, which should shift nothing, yet its vacuum step lies 0.26 ± 0.05 V from that of the stack with no layer, for an unknown cause. So the zero of these shifts is unsure by about that much, and those from the blank were mostly more negative than the measured ones. This layer's mean shift is negative from the blank and positive from the stack with no layer, so the calculation doesn't show which way it moves a threshold.", "threshold_shift_of_all_cells_V": {"mean": -0.218, "standard_error": 0.084, "cells": 128, "mean_from_the_stack_with_no_layer": 0.047}, "r2SCAN": {"vacuum_step_hafnia_less_silica_eV": -0.563, "slab_gap_eV": 2.651, "highest_filled_state_shares": {"Si": 0.0, "O": 0.95, "Hf": 0.05, "Mg": 0.0, "W": 0.0}, "lowest_empty_state_shares": {"Si": 0.01, "O": 0.42, "Hf": 0.01, "Mg": 0.01, "W": 0.56}, "threshold_shift_V": -1.269, "largest_force_left_eV_per_angstrom": 0.082, "dopants": {"Mg": {"effective_coordination_number": 3.81, "oxygen_bond_angstrom": 2.012, "share_of_its_oxygens_on_Si": 0.33, "share_of_its_oxygens_on_Hf": 0.27}, "W": {"effective_coordination_number": 4.19, "oxygen_bond_angstrom": 1.802, "share_of_its_oxygens_on_Si": 0.06, "share_of_its_oxygens_on_Hf": 0.53}}, "Si_O_Si_bridges": 45, "oxygens_on_one_Si": 6, "O_O_bonds": 0}, "structure_from_the_learned_potentials": {"cell_angstrom": [10.5, 10.5, 30.0], "elements": "Si O O O O Si O Si O O O O O O O O Si O O O O Si Si O Si Si Si Si O O O O O O O O O Si O O O Si Si O O O Si O Si Si Si Si O O Si O O O O O O O Si Si O O Si Si O Si O O Hf O O O Hf O O Hf O Hf Hf Hf O O O Hf Hf Hf O O O O O O O O O O O Hf O Hf Hf O O O Hf Hf O Hf O Hf O O O O O Hf Hf O O O O O Hf O O O O Hf Hf O Hf O O O O O O O Hf Hf O O Mg W O Mg Mg O O O O O W O Mg W O O O O O O O W", "tags": "111110011001101000000000011101110111111111001001100110110110101100000001212111111121211212121212122122221121111111212222212221112212211122221222111111111111111111111111", "positions_angstrom": [[1.564, 9.336, 11.613], [5.588, 3.674, 10.939], [8.249, 10.061, 13.12], [3.998, 5.737, 11.629], [4.175, 0.096, 10.725], [8.188, 0.898, 7.106], [1.486, 5.811, 5.457], [4.165, 10.223, 12.342], [1.79, 5.734, 9.931], [5.612, 6.841, 7.453], [10.018, 4.666, 8.716], [8.236, 3.468, 10.384], [8.658, 4.653, 19.13], [2.063, 1.444, 8.077], [8.832, 9.302, 10.554], [3.98, 1.221, 6.128], [5.26, 0.381, 6.699], [0.76, 6.857, 7.772], [5.217, 0.581, 8.299], [10.128, 4.132, 6.21], [8.543, 2.496, 7.432], [6.962, 6.324, 8.252], [1.515, 7.2, 6.366], [6.756, 0.891, 6.294], [4.861, 9.972, 9.408], [2.382, 6.256, 11.336], [9.588, 2.565, 10.713], [8.412, 1.189, 13.27], [9.312, 0.175, 6.132], [4.58, 0.994, 13.266], [7.23, 5.289, 12.19], [2.908, 3.41, 11.54], [3.102, 7.544, 6.58], [0.145, 9.122, 12.352], [4.963, 8.911, 12.675], [2.557, 10.056, 12.657], [6.259, 9.365, 9.984], [1.485, 3.829, 12.266], [1.441, 10.268, 10.285], [10.31, 1.71, 9.515], [6.67, 5.552, 9.638], [5.477, 2.148, 13.939], [1.259, 4.335, 6.17], [4.125, 8.691, 8.714], [2.245, 7.851, 11.355], [7.865, 5.227, 7.386], [2.407, 1.551, 6.447], [6.717, 6.962, 14.165], [8.01, 6.293, 13.237], [0.943, 5.465, 8.593], [9.067, 4.085, 7.465], [7.736, 9.168, 9.391], [9.133, 5.676, 14.135], [0.387, 9.993, 7.996], [9.039, 9.046, 12.124], [1.457, 3.082, 13.668], [1.448, 0.438, 5.751], [9.125, 1.542, 11.851], [4.848, 3.6, 13.393], [7.754, 7.709, 8.685], [0.233, 3.525, 11.317], [8.077, 10.421, 8.451], [7.01, 4.465, 10.784], [4.345, 4.059, 11.899], [0.643, 8.482, 5.813], [5.111, 9.277, 6.374], [0.287, 9.986, 6.373], [4.492, 8.036, 7.258], [2.027, 2.975, 5.713], [0.948, 0.635, 8.997], [1.867, 4.512, 7.673], [1.535, 5.457, 12.465], [8.303, 9.678, 23.005], [5.936, 2.647, 20.634], [4.422, 9.671, 24.491], [5.715, 6.114, 20.601], [9.791, 0.795, 20.43], [3.494, 0.812, 18.682], [1.013, 1.293, 19.489], [0.624, 2.184, 15.15], [8.161, 3.243, 17.254], [4.633, 7.94, 20.406], [0.468, 0.917, 24.102], [2.079, 9.85, 19.297], [7.188, 0.929, 22.721], [8.324, 6.457, 20.901], [9.905, 6.102, 17.073], [5.72, 0.924, 24.115], [7.203, 6.235, 19.238], [3.06, 6.162, 23.01], [3.334, 9.754, 20.886], [1.613, 9.664, 24.529], [3.256, 6.106, 20.792], [4.422, 6.166, 24.492], [2.502, 6.184, 16.951], [1.614, 6.162, 24.529], [10.321, 3.752, 16.036], [6.867, 6.178, 24.543], [1.617, 2.663, 24.528], [0.554, 6.677, 19.711], [4.472, 4.422, 22.527], [0.47, 7.915, 24.106], [4.468, 0.919, 22.53], [0.469, 4.414, 24.105], [2.278, 2.582, 18.608], [0.493, 9.499, 20.41], [4.425, 2.674, 24.484], [6.076, 1.058, 18.58], [7.488, 2.667, 19.216], [9.695, 7.862, 20.421], [0.79, 4.113, 18.55], [4.744, 0.999, 20.384], [1.011, 0.168, 14.888], [2.228, 6.083, 19.033], [9.715, 0.929, 22.518], [3.343, 2.607, 20.744], [9.72, 7.923, 22.522], [4.472, 7.914, 22.533], [9.672, 9.678, 24.476], [5.719, 4.424, 24.117], [8.305, 6.178, 23.01], [3.586, 9.899, 16.001], [7.19, 7.926, 22.725], [6.868, 2.675, 24.537], [6.865, 9.676, 24.534], [8.465, 9.687, 20.842], [4.722, 4.318, 20.383], [3.078, 7.998, 19.006], [1.941, 0.914, 22.714], [9.674, 6.172, 24.484], [8.666, 2.47, 20.816], [8.303, 2.679, 23.006], [3.058, 9.665, 23.012], [8.576, 0.808, 18.835], [7.222, 9.671, 19.048], [6.989, 1.969, 13.36], [9.717, 4.426, 22.521], [1.946, 7.913, 22.721], [7.19, 4.431, 22.726], [1.942, 4.414, 22.715], [1.905, 2.146, 16.749], [9.676, 2.674, 24.478], [5.721, 7.922, 24.119], [3.058, 2.666, 23.007], [8.765, 8.14, 15.467], [8.517, 7.548, 12.366], [10.262, 6.78, 15.225], [1.873, 9.461, 15.826], [7.246, 6.454, 17.0], [6.31, 3.603, 16.671], [5.006, 7.09, 12.949], [4.935, 4.815, 16.122], [5.52, 2.068, 15.576], [5.01, 7.617, 16.084], [9.326, 1.622, 14.497], [3.386, 4.327, 18.82], [3.939, 6.219, 15.855], [6.726, 9.43, 16.777], [5.105, 0.507, 16.827], [7.098, 7.836, 15.928], [5.811, 9.751, 20.521], [6.156, 4.329, 18.736], [1.17, 9.453, 17.471], [5.969, 7.912, 18.899], [8.484, 8.037, 18.817], [3.607, 6.288, 14.14], [1.454, 7.887, 15.114], [9.731, 4.447, 17.609]]}, "structure_after_r2SCAN": {"cell_angstrom": [10.5, 10.5, 30.0], "elements": "Si O O O O Si O Si O O O O O O O O Si O O O O Si Si O Si Si Si Si O O O O O O O O O Si O O O Si Si O O O Si O Si Si Si Si O O Si O O O O O O O Si Si O O Si Si O Si O O Hf O O O Hf O O Hf O Hf Hf Hf O O O Hf Hf Hf O O O O O O O O O O O Hf O Hf Hf O O O Hf Hf O Hf O Hf O O O O O Hf Hf O O O O O Hf O O O O Hf Hf O Hf O O O O O O O Hf Hf O O Mg W O Mg Mg O O O O O W O Mg W O O O O O O O W", "tags": "111110011001101000000000011101110111111111001001100110110110101100000001212111111121211212121212122122221121111111212222212221112212211122221222111111111111111111111111", "positions_angstrom": [[1.518, 9.286, 11.593], [5.535, 3.638, 10.872], [8.208, 9.997, 13.085], [3.963, 5.696, 11.602], [4.141, 0.068, 10.716], [8.188, 0.898, 7.106], [1.486, 5.811, 5.457], [4.104, 10.186, 12.329], [1.787, 5.702, 9.923], [5.612, 6.841, 7.453], [10.018, 4.666, 8.716], [8.204, 3.431, 10.337], [8.42, 4.466, 19.1], [2.063, 1.444, 8.077], [8.832, 9.26, 10.538], [3.98, 1.221, 6.128], [5.26, 0.381, 6.699], [0.76, 6.857, 7.772], [5.217, 0.581, 8.299], [10.128, 4.132, 6.21], [8.543, 2.496, 7.432], [6.962, 6.324, 8.252], [1.515, 7.2, 6.366], [6.756, 0.891, 6.294], [4.861, 9.972, 9.408], [2.352, 6.222, 11.333], [9.55, 2.531, 10.697], [8.339, 1.128, 13.209], [9.312, 0.175, 6.132], [4.477, 0.98, 13.224], [7.188, 5.21, 12.162], [2.859, 3.376, 11.53], [3.102, 7.544, 6.58], [0.106, 9.021, 12.324], [4.918, 8.888, 12.689], [2.502, 10.001, 12.644], [6.259, 9.375, 9.985], [1.442, 3.795, 12.271], [1.413, 10.252, 10.284], [10.306, 1.708, 9.494], [6.659, 5.536, 9.623], [5.419, 2.1, 13.881], [1.259, 4.335, 6.17], [4.125, 8.691, 8.714], [2.231, 7.818, 11.326], [7.865, 5.227, 7.386], [2.407, 1.551, 6.447], [6.613, 6.849, 14.128], [7.94, 6.229, 13.209], [0.943, 5.465, 8.593], [9.067, 4.085, 7.465], [7.73, 9.167, 9.386], [9.075, 5.625, 14.096], [0.387, 9.993, 7.996], [8.999, 8.974, 12.107], [1.408, 3.072, 13.685], [1.448, 0.438, 5.751], [9.071, 1.482, 11.8], [4.826, 3.567, 13.341], [7.754, 7.709, 8.685], [0.182, 3.483, 11.334], [8.077, 10.421, 8.451], [6.969, 4.417, 10.747], [4.307, 4.02, 11.855], [0.643, 8.482, 5.813], [5.111, 9.277, 6.374], [0.287, 9.986, 6.373], [4.492, 8.036, 7.258], [2.027, 2.975, 5.713], [0.948, 0.635, 8.997], [1.867, 4.512, 7.673], [1.476, 5.426, 12.435], [8.024, 9.464, 22.955], [5.669, 2.443, 20.562], [4.143, 9.457, 24.441], [5.444, 5.908, 20.551], [9.522, 0.585, 20.384], [3.22, 0.623, 18.676], [0.745, 1.103, 19.468], [0.508, 2.122, 15.112], [7.949, 3.076, 17.206], [4.354, 7.727, 20.357], [0.19, 0.703, 24.052], [1.821, 9.661, 19.249], [6.909, 0.715, 22.672], [8.047, 6.255, 20.851], [9.722, 5.961, 17.086], [5.441, 0.71, 24.065], [6.941, 6.027, 19.198], [2.781, 5.948, 22.961], [3.056, 9.541, 20.838], [1.334, 9.45, 24.479], [2.982, 5.91, 20.738], [4.144, 5.952, 24.442], [2.237, 6.019, 16.872], [1.336, 5.948, 24.479], [10.135, 3.631, 16.014], [6.589, 5.964, 24.493], [1.339, 2.449, 24.478], [0.295, 6.46, 19.686], [4.194, 4.208, 22.477], [0.192, 7.701, 24.056], [4.19, 0.705, 22.48], [0.191, 4.201, 24.055], [2.028, 2.385, 18.617], [0.203, 9.288, 20.301], [4.147, 2.46, 24.434], [5.822, 0.838, 18.526], [7.236, 2.446, 19.152], [9.427, 7.649, 20.374], [0.545, 3.915, 18.53], [4.482, 0.791, 20.344], [0.878, 0.106, 14.761], [1.961, 5.891, 18.976], [9.436, 0.715, 22.468], [3.075, 2.408, 20.698], [9.441, 7.709, 22.472], [4.194, 7.7, 22.483], [9.394, 9.464, 24.426], [5.44, 4.21, 24.067], [8.027, 5.964, 22.96], [3.476, 9.832, 15.872], [6.912, 7.712, 22.675], [6.59, 2.462, 24.487], [6.586, 9.462, 24.484], [8.188, 9.476, 20.793], [4.459, 4.12, 20.342], [2.809, 7.8, 18.946], [1.663, 0.7, 22.664], [9.395, 5.959, 24.434], [8.387, 2.258, 20.755], [8.025, 2.465, 22.956], [2.78, 9.451, 22.962], [8.328, 0.595, 18.776], [6.965, 9.461, 19.025], [6.904, 1.884, 13.255], [9.438, 4.212, 22.471], [1.667, 7.699, 22.671], [6.911, 4.217, 22.676], [1.663, 4.2, 22.666], [1.712, 1.984, 16.728], [9.397, 2.46, 24.428], [5.442, 7.708, 24.07], [2.779, 2.452, 22.957], [8.604, 7.972, 15.532], [8.42, 7.495, 12.337], [10.166, 6.675, 15.281], [1.756, 9.415, 15.713], [7.035, 6.212, 16.941], [6.119, 3.564, 16.642], [4.901, 7.059, 12.964], [4.652, 4.655, 16.053], [5.454, 1.991, 15.508], [4.821, 7.433, 16.083], [9.212, 1.573, 14.454], [3.134, 4.142, 18.777], [3.698, 6.088, 15.794], [6.525, 9.253, 16.736], [5.037, 0.355, 16.68], [6.93, 7.651, 15.925], [5.539, 9.543, 20.477], [5.905, 4.135, 18.675], [1.034, 9.398, 17.346], [5.706, 7.703, 18.856], [8.228, 7.831, 18.759], [3.46, 6.219, 14.06], [1.35, 7.815, 15.041], [9.502, 4.297, 17.59]]}, "run_times": ["melt and quench of 2 cells with the learned potential PET-MAD, 64 runs (168 atoms): 2,163 to 6,279 s each on 4 vCPUs (AMD EPYC, Intel Xeon).", "r²SCAN relaxation, 128 runs (168 atoms): 108 to 1,215 s each on 16 vCPUs (AMD EPYC, Intel Xeon).", "HSE06 single point, 4 runs (168 atoms): 489 to 774 s each on 16 vCPUs (AMD EPYC)."]}